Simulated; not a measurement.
{"formula": "Cu2ZnSnSe3S", "space_group": "P1", "property": "surface energy and band edges", "of": {"face": "(1 0 0)", "terminations": ["half a plane of Cu, with Se at 0.40 Å beneath it as cut", "half a plane of Cu, with Se at 0.67 Å beneath it as cut"]}, "method": {"name": "r²SCAN on a slab", "program": "dft"}, "notes": ["The cut leaves half of one plane on each side, and a face that ends in a whole plane can have very different values.", "The cut breaks 7.1 Cu–Se (2.42 to 2.43 Å), 2.8 Zn–Se (2.47 Å) and 1.4 Cu–S (2.27 Å) bonds per nm², for the two new faces together.", "The slab's two sides differ, so its energy and stress are their means, and any pair of numbers is in the order of the terminations.", "The slab is bare and stoichiometric. A learned potential (PET-OMat) chose its cut.", "The values leave out spin–orbit coupling.", "The remaining notes are on the crystal's structure and ground state.", "r²SCAN puts Cu's and Ag's filled d levels too high, so such a compound's gap is typically 0.6 to 1.1 eV too narrow, and can close."], "caution": "Some of these results are doubtful; see the notes after them.", "structure": {"cell": {"a": 5.625, "b": 5.627, "c": 6.872, "alpha": 114.05, "beta": 113.9, "gamma": 90.16}, "sites": [["Cu", "1a", 0, 0, 0], ["Cu", "1a", 0.2953, 0.7635, 0.5282], ["Zn", "1a", 0.5277, 0.4827, 0.0084], ["Sn", "1a", 0.7702, 0.2402, 0.5157], ["Se", "1a", 0.1623, 0.6411, 0.7755], ["Se", "1a", 0.3739, 0.373, 0.2542], ["Se", "1a", 0.9134, 0.8537, 0.2547], ["S", "1a", 0.6448, 0.1129, 0.7714]], "relaxed_in": "r²SCAN", "starting_structure": "a calculated one from the Materials Project", "slab": {"atoms": 64, "thickness_A": 20.1, "surface_cell": {"a": 6.87, "b": 10.53, "gamma": 102.5}}}, "values": {"mean_surface_energy_J_per_m2": null, "ionisation_energy_eV": null, "electron_affinity_eV": null}, "ground_state": {"method": "r²SCAN", "program": "dft", "energy_above_hull_meV_per_atom": 16, "magnetic_order": "none"}, "notes_on_the_results": {"notes": ["As cut, the slab seems to have an electric field inside, from a polar cut or from charge that passes between its sides, and it wasn't relaxed. Another termination of this face needn't have one. Such a field tilts a slab's levels, and makes its energy depend on its thickness. So its figures are unreliable, and none is given as a value."], "on_the_method": {"known_error": "None applies, since it gives no value."}}, "run_times": {"this_property": ["The learned potential PET-OMat, first guess at the structure, which DFT may not use (8 atoms): 15 s on 4 vCPUs (AMD EPYC).", "The learned potential PET-OMat, screening and relaxations of candidate slabs, 6 runs (at most 128 atoms): from 37 s (1 face) to 2.5 min (14 faces) on 16 vCPUs, summing to 7.2 min.", "r²SCAN single point, 34 runs: from 22 s (16 atoms, 105 k-points) to 5.3 min (64 atoms, 48 k-points, cell with vacuum) on 16 vCPUs (AMD EPYC), summing to 68 min.", "r²SCAN single point, 8 runs: from 22 s (8 atoms, 150 k-points) to 59 s (24 atoms, 9 k-points, cell with vacuum) on 4 vCPUs (AMD EPYC), summing to 4.7 min.", "r²SCAN relaxation in a fixed cell, 6 runs (cell with vacuum): from 45 s (24 atoms, 16 k-points, 5 steps) to 3.4 min (40 atoms, 36 k-points, 5 steps) on 16 vCPUs (AMD EPYC), summing to 10 min.", "HSE06 single point with band energies, 2 runs (8 atoms, 100 k-points): 54 s (bands at 7 k-points) and 57 s (bands at 2 k-points) on 16 vCPUs (AMD EPYC).", "HSE06 single point, 3 runs: from 3.0 min (8 atoms, 100 k-points) to 11 min (24 atoms, 9 k-points, cell with vacuum) on 16 vCPUs (AMD EPYC), summing to 25 min.", "r²SCAN single point with band energies, 2 runs (8 atoms, bands at 1 k-point): 20 s (100 k-points) and 22 s (5×5×5 k-mesh) on 4 vCPUs (AMD EPYC).", "Together these used 30 vCPU-hours.", "These runs were for 11 cuts of its faces together."]}}